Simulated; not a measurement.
{"formula": "EuAgSeF", "space_group": "P4/nmm", "property": "optical response and colour of a metal", "method": {"name": "r²SCAN", "program": "dft", "known_error": "In our tests on 21 metals, its reflectance near 633 nm missed the measured one by 4 percentage points in the median, but by 19 to 28 in copper, TiN and AuAl₂, and in an earlier test by 38 in VN."}, "notes": ["The spectrum is that of independent particles, without local fields or spin–orbit coupling. The free electrons' damping isn't calculated, but taken as 0.1 eV. The transitions between bands are smeared by 0.1 eV, and their lifetimes, which would smooth peaks and dips, are left out.", "A reflectance is a flat surface's at normal incidence, and the colour is that of its mirror reflection in daylight. They and ε are means over polarisations. The film is free-standing and has that mean ε, and the sunlight is AM1.5G. The sphere is far smaller than the wavelength, and a value for a range is a mean over photon energy.", "r²SCAN puts the filled d bands of Ag too high, so any transitions from them begin too low, in a true metal by some tenths of an eV. These are the figures of the magnetic order that is given, and can change much with that order. The plasma energy and colour can be far off if the moments are false. r²SCAN misplaces the f levels of Eu, so the transitions from or to them are unreliable.", "The remaining notes are on the crystal's structure and ground state.", "r²SCAN can make the volume of a compound of divalent Eu 5% too small.", "r²SCAN can choose the wrong magnetic order in a metal."], "caution": "Some of these results are doubtful; see the notes after them.", "values": {"unscreened_plasma_energy_of_free_electrons_eV": null, "polarisation_of_plasmon_and_onset": "none, as they are those of the mean ε", "lowest_plasmon_eV": null, "interband_onset_eV": null, "reflectance_percent": {"450 nm": 22, "550 nm": 21, "633 nm": 18, "650 nm": 17}, "permittivity_at_633_nm": {"ε1": 5.9, "ε2": 0.69}, "interband_ε2": {"0.5 eV": 3.2, "0.75 eV": 2.5, "1 eV": 5.7, "1.25 eV": 2.6, "1.5 eV": 1.9, "2 eV": 0.63, "3 eV": 1.9, "5 eV": 7.4}, "colour_CIELAB": {"L*": 52, "a*": -4, "b*": -3, "C*": 5}, "sunlight_absorbed_by_an_opaque_piece_percent": 80, "daylight_through_a_10_nm_film_percent": 81, "width_of_hyperbolic_range_eV": 0.0, "absorption_of_a_small_sphere_in_water_um2_per_um3": {"400 to 700 nm": 3.6, "700 to 1350 nm": 4.3}, "mean_interband_ε2_from_800_to_2500_nm": 3.1}, "structure": {"origin_choice": 2, "cell": {"a": 4.114, "c": 9.318}, "sites": [["Ag", "2a", 0.75, 0.25, 0], ["Eu", "2c", 0.25, 0.25, 0.3475], ["Se", "2c", 0.25, 0.25, 0.7974], ["F", "2b", 0.75, 0.25, 0.5]], "relaxed_in": "r²SCAN", "starting_structure": "a measured one from the Crystallography Open Database"}, "ground_state": {"method": "r²SCAN", "program": "dft", "energy_above_hull_meV_per_atom": 16, "magnetic_order": "ferromagnetic", "kind_of_order_is_decided_in_this_method": false}, "notes_on_the_results": {"notes": ["In this method it is a semimetal, whose few free carriers depend on how the Fermi level is smeared. Their plasma energy comes out about 0.6 eV (0.7 across c and 0.6 along c), which is too rough to count as a value, and the plasmon gets none either.", "Up to 8 eV, the mean ε₂ of the transitions between bands has local peaks of 5.7 at 1.0 eV, 8.3 at 5.3 eV and 6.9 at 7.1 eV. It is already over 1 at 0.3 eV, the lowest energy that is looked at, so no onset is given. But it falls under 1 higher up. Counting only energies below 5 eV, it stays there longest from 1.76 eV, and that stretch ends at 2.24 eV.", "Between 0.5 and 5 eV, a small sphere of it in water absorbs with its most prominent peak at 1.12 eV, where its cross-section for each volume is 6.3 μm² per μm³ and ε is 2.7 + 5.7i for the polarisation that absorbs most. By 5 eV that cross-section has risen further, to 31. The sphere's plasmon needs ε₁ near −3.5 and a small ε₂.", "From 5.88 eV to 6.13 eV, ε₁ is negative for one polarisation and positive for another, and that is the widest of several such stretches. But to count as hyperbolic it has to be larger in size than ε₂ in both, and no such range is 0.05 eV wide. Within that stretch it comes nearest at 6.00 eV, where ε is −0.85 + 6.6i across c and 3.3 + 5.9i along c.", "The remaining notes are on the crystal's structure and ground state.", "Going by its formulas, the lowest mixture of competing phases holds more trivalent Eu than the crystal does. r²SCAN binds that ion too weakly, and so puts the crystal too low against that mixture.", "The magnetic order is undecided, since the lowest states are too close to rank with confidence.", "r²SCAN puts europium's filled 4f states too high, which often closes a gap, and then makes its magnetic order unreliable. In that functional the crystal's electrons nearly fill whole bands, so the real one may well be a semiconductor."]}, "run_times": {"this_property": ["r²SCAN single point with independent-particle optics (8 atoms, 576 k-points, 70 empty bands, spin-polarised): 32 min on 4 vCPUs (AMD EPYC)."]}}